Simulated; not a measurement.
{"formula": "NaAcS2", "space_group": "I4_1/amd", "property": "phonon spectrum", "method": {"name": "harmonic phonons by finite displacements in r²SCAN+rVV10", "program": "The DFT code for the forces and phonopy 4.13 for the interpolation, with our own scripts for the force constants and sums", "known_error": "In our tests of r²SCAN on insulators without moments, the highest optical frequency at Γ, without any longitudinal shift, was typically 1.3% from the measured one (91 crystals) and the entropy at 298 K 1.2% (62), with nine in ten within about 6 and 4%, but one soft polar mode was 30% too low."}, "notes": ["The force constants are from frozen waves at 4 distinct wavevectors, on a superlattice that is at least 11 Å across.", "The LO–TO splitting is from Born charges and ε∞ found by perturbation theory with r²SCAN.", "The optical frequencies at Γ are without the shift of the longitudinal modes.", "The sums over the modes are given whether or not the crystal survives to each temperature, and leave out anharmonicity and thermal expansion.", "An instability between the calculated wavevectors could be missed, as could a weak one to a uniform strain.", "The Debye temperature is that of a Debye spectrum with the same mean frequency, and can lie far from the usual one, which rests on the sound waves.", "The dispersion's lines are in the reciprocal axes of the conventional cell, and run from Γ up to the wave that doubles the primitive cell. A point with * is interpolated, which is least sure for the lowest branches, and can make a real mode imaginary. At ζ = 0 the longitudinal modes have their shift for that direction.", "Wavevectors q are in the reciprocal axes of the conventional cell.", "The vibrations are calculated without spin–orbit coupling, which can shift them with such heavy atoms.", "The remaining notes are on the crystal's structure and ground state.", "The gap in r²SCAN+rVV10 is typically 20 to 30% too narrow, by our tests."], "caution": "The crystal's structure or ground state is in some doubt; see the notes after the results.", "values": {"has_imaginary_modes": false, "highest_frequency_cm-1": 321, "optical_frequencies_at_gamma_cm-1": [65, 65, 83, 89, 111, 111, 111, 122, 122, 156, 156, 156, 156, 170, 203, 209, 210, 227, 227, 234, 234], "highest_longitudinal_frequency_at_gamma_cm-1": 321, "frequencies_at_zone_boundary_cm-1": {"q = (0, 0, 1)": [35, 35, 57, 57, 72, 72, 89, 89, 101, 101, 128, 128, 156, 156, 157, 157, 182, 182, 222, 222, 238, 238, 250, 250], "q = (1/2, 0, 1/2)": [42, 45, 70, 77, 81, 91, 106, 112, 117, 130, 138, 139, 150, 152, 158, 158, 192, 198, 204, 216, 223, 234, 283, 303], "q = (1/2, 1/2, 0)": [59, 59, 88, 88, 96, 96, 101, 101, 109, 109, 152, 152, 160, 160, 168, 168, 200, 200, 209, 209, 243, 243, 305, 305]}, "dispersion_cm-1": {"(ζ, 0, 0)": {"ζ = 0": [0, 0, 0, 65, 65, 83, 89, 111, 111, 118, 122, 122, 156, 156, 156, 170, 175, 203, 209, 210, 227, 234, 234, 321], "ζ = 1/4*": [26, 27, 62, 69, 79, 86, 100, 107, 112, 125, 131, 131, 153, 157, 157, 168, 176, 205, 206, 209, 226, 234, 258, 318], "ζ = 1/2*": [41, 47, 71, 73, 81, 98, 107, 112, 114, 130, 134, 142, 150, 156, 158, 158, 186, 196, 206, 219, 223, 234, 283, 303], "ζ = 3/4*": [40, 56, 64, 66, 74, 87, 97, 98, 106, 114, 129, 137, 153, 154, 157, 158, 184, 186, 213, 222, 227, 237, 272, 275], "ζ = 1": [35, 35, 57, 57, 72, 72, 89, 89, 101, 101, 128, 128, 156, 156, 157, 157, 182, 182, 222, 222, 238, 238, 250, 250]}, "(ζ, ζ, 0)": {"ζ = 0": [0, 0, 0, 65, 65, 83, 89, 111, 111, 118, 122, 122, 156, 156, 156, 170, 175, 203, 209, 210, 227, 234, 234, 321], "ζ = 1/8*": [19, 30, 43, 69, 76, 83, 93, 109, 115, 120, 124, 127, 155, 156, 157, 174, 174, 205, 207, 207, 228, 236, 246, 319], "ζ = 1/4*": [37, 53, 76, 77, 84, 91, 101, 104, 119, 124, 126, 142, 154, 156, 159, 172, 183, 204, 204, 211, 232, 241, 269, 315], "ζ = 3/8*": [52, 61, 81, 90, 92, 96, 97, 106, 114, 114, 139, 157, 157, 160, 160, 171, 193, 202, 204, 212, 237, 245, 291, 311], "ζ = 1/2": [59, 59, 88, 88, 96, 96, 101, 101, 109, 109, 152, 152, 160, 160, 168, 168, 200, 200, 209, 209, 243, 243, 305, 305]}, "(0, 0, ζ)": {"ζ = 0": [0, 0, 0, 65, 65, 83, 103, 111, 111, 111, 122, 122, 156, 156, 156, 156, 203, 209, 210, 227, 227, 234, 234, 274], "ζ = 1/4*": [13, 13, 22, 64, 64, 82, 101, 108, 109, 109, 123, 123, 156, 156, 157, 157, 196, 200, 223, 226, 226, 235, 235, 272], "ζ = 1/2*": [24, 24, 43, 62, 62, 80, 97, 100, 106, 106, 125, 125, 156, 156, 157, 157, 186, 194, 224, 224, 234, 237, 237, 266], "ζ = 3/4*": [32, 32, 58, 58, 61, 77, 92, 92, 103, 103, 127, 127, 156, 156, 157, 157, 182, 187, 222, 222, 238, 238, 242, 258], "ζ = 1": [35, 35, 57, 57, 72, 72, 89, 89, 101, 101, 128, 128, 156, 156, 157, 157, 182, 182, 222, 222, 238, 238, 250, 250]}}, "density_of_states": {"bin_width_cm-1": 20, "percent_of_modes": [0, 2, 6, 9, 12, 11, 8, 16, 4, 7, 9, 7, 2, 2, 3, 3, 0]}, "mean_frequency_cm-1": 150, "mean_frequency_by_element_cm-1": {"Na": 129, "Ac": 88, "S": 192}, "debye_temperature_of_the_mean_frequency_K": 289, "widest_gap_cm-1": 0, "zero_point_energy_meV_per_atom": 28.0, "vibrational_free_energy_meV_per_atom": {"50 K": 27, "100 K": 23, "200 K": 1, "298 K": -32, "600 K": -176, "1000 K": -426}, "vibrational_entropy_J_per_K_mol_atoms": {"50 K": 4.6, "100 K": 13.5, "200 K": 27.4, "298 K": 36.6, "600 K": 53.6, "1000 K": 66.2}, "isochoric_heat_capacity_J_per_K_mol_atoms": {"50 K": 8.6, "100 K": 17.0, "200 K": 22.3, "298 K": 23.7, "600 K": 24.6, "1000 K": 24.8}, "isochoric_specific_heat_at_298_K_J_per_g_K": 0.302, "mean_on_site_force_constant_N_per_m": {"Na": 25, "Ac": 133, "S": 77}, "rms_displacement_along_one_axis_at_298_K_Å": {"Na": 0.163, "Ac": 0.091, "S": 0.109}, "rms_displacement_along_one_axis_at_0_K_Å": {"Na": 0.079, "Ac": 0.033, "S": 0.057}, "rms_displacement_by_axis_at_298_K_Å": {"Na": {"c": 0.206, "perpendicular to c": 0.135}, "Ac": {"c": 0.098, "perpendicular to c": 0.087}, "S": {"c": 0.113, "perpendicular to c": 0.107}}}, "structure": {"origin_choice": 2, "cell": {"a": 5.947, "c": 12.325}, "sites": [["Na", "4a", 0, 0.75, 0.125], ["Ac", "4b", 0, 0.25, 0.375], ["S", "8e", 0, 0.25, 0.133]], "relaxed_in": "r²SCAN+rVV10", "starting_structure": "a calculated one, made by putting other elements into a structure from the Materials Project or the Crystallography Open Database and relaxing it with the learned potential PET-OMat"}, "ground_state": {"method": "r²SCAN+rVV10", "program": "dft", "energy_above_hull_meV_per_atom": 0, "magnetic_order": "none"}, "notes_on_the_results": {"notes": ["The zone's boundary is listed only where a wave doubles the cell. The softest mode there has 89% of its kinetic energy on Ac, and moves the atoms mostly perpendicular to c. Ac moves furthest.", "The spectrum has no gap wider than 6 cm⁻¹.", "The remaining notes are on the crystal's structure and ground state.", "Only estimates put some other structures of this formula higher, so one may still be lower. They rest partly on a stored DFT result in the DFT code's r²SCAN, shifted by a fit to the scale of the DFT code's r²SCAN+rVV10, and partly on a structure that a learned potential relaxed, and DFT didn't."]}, "run_times": {"this_property": ["r²SCAN+rVV10 single point (8 atoms, 128 k-points): 29 s on 4 vCPUs (AMD EPYC).", "r²SCAN+rVV10 single point, 20 runs: from 29 s (8 atoms, 128 k-points) to 7.5 min (16 atoms, 64 k-points) on 16 vCPUs, summing to 34 min.", "r²SCAN DFPT permittivity and Born charges with their ground state (8 atoms, 75 k-points, 144-point k-mesh for the field's response in a reduced basis, 1,600-point k-mesh for the sum of the electric susceptibility): 5.9 min on 4 vCPUs (Intel Xeon 6975P-C).", "phonopy, phonon spectrum and thermal properties from given force constants (8 atoms): 2 s on 4 vCPUs (Intel Xeon).", "phonopy, phonon density of states from given force constants (8 atoms): 3 s on 4 vCPUs (Intel Xeon).", "phonopy, phonon dispersion from given force constants (8 atoms): 2 s on 4 vCPUs (Intel Xeon).", "Together these used 9.5 vCPU-hours."]}}